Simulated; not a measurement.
{"formula": "K2SrNpF8", "space_group": "Pmmm", "property": "relaxed structure and formation energy", "method": {"name": "r²SCAN", "program": "dft", "known_error": "On compounds of Pa to Cm in our tests, with or without rVV10, it missed over 50 measured formation enthalpies by 0.07 to 0.08 eV per atom and 147 volumes by 2.2% on average."}, "notes": ["A learned potential took the relaxation's first steps, and DFT finished it. No distortion of lower symmetry was looked for, except any that an order of spins or orbitals brings, so the crystal may be unstable against one.", "The values with spin–orbit coupling rest on a further run, with no atom moved and the spins started along c. All the others leave it out. With Pa to Cm we haven't tested the coupling's effect on the formation energy against measurement, and it can differ much between functionals and between programs.", "The hull is built from a list of measured and predicted phases of these elements, in the same method. Most of those were relaxed by a learned potential and then loosely by DFT, which in a few left the potential's cell as it was.", "In our tests the cohesive energies of Th to Cm missed by up to 1 eV per atom.", "A label such as F1 counts that element's sites, in the structure's order.", "The formation energy is relative to bcc K, fcc Sr (ferromagnetic in r²SCAN, unlike the real metal; the moments lower that metal by about 8 meV per Sr atom), α-Np and F₂ molecules.", "Our list of phases has no other structure of this formula, so none was compared.", "A partly filled 5f shell has several states in r²SCAN, and a calculation can end in one that is up to 0.1 eV per atom above the lowest, with another gap and another ranking of the magnetic orders.", "The moments on neptunium are the spins alone, without the orbital moment, which opposes the spin and is usually as large or larger. The real moments on neptunium, and their order, may be quite different, or they may vanish.", "Neptunium has no stable isotope, so this crystal is radioactive.", "r²SCAN can choose the wrong magnetic order, or give one to a crystal that really has none."], "caution": "Some of these results are doubtful; see the notes after them.", "structure": {"cell": {"a": 4.004, "b": 6.176, "c": 8.128}, "sites": [["K", "2q", 0, 0, 0.2416], ["Sr", "1f", 0.5, 0.5, 0], ["Np", "1h", 0.5, 0.5, 0.5], ["F", "2m", 0, 0.2712, 0], ["F", "2n", 0, 0.299, 0.5], ["F", "4v", 0.5, 0.2864, 0.2821]], "relaxed_in": "r²SCAN", "before_relaxation": {"source": "a calculated one from the Alexandria database", "space_group": "Pmmm", "cell": {"a": 4.045, "b": 6.267, "c": 8.244}, "sites": [["K", "2q", 0, 0, 0.2417], ["Sr", "1f", 0.5, 0.5, 0], ["Np", "1h", 0.5, 0.5, 0.5], ["F", "2m", 0, 0.2718, 0], ["F", "2n", 0, 0.3022, 0.5], ["F", "4v", 0.5, 0.2876, 0.2845]]}}, "values": {"formation_energy_eV_per_atom": -3.772, "energy_above_hull_meV_per_atom": 32, "cohesive_energy_eV_per_atom": 5.01, "band_gap_eV": 1.6, "gap_is_direct": true, "least_direct_gap_eV": 1.6, "density_g_per_cm3": 4.58, "volume_Å3_per_atom": 16.75, "magnetic_order": "ferromagnetic", "kind_of_order_is_decided_in_this_method": false, "net_moment_μB_per_formula_unit": 3.0, "formation_energy_with_spin_orbit_eV_per_atom": -3.772, "band_gap_with_spin_orbit_eV": 1.55, "dimensions_of_bonding": 3, "is_polar": false, "nearest_neighbours_Å": {"Np–F": 2.21, "Sr–F": 2.45, "K–F": 2.58}, "neighbours": {"K": "8 F (2 at 2.58, 4 at 2.69 and 2 at 2.80 Å) [distorted KF₈ cube]", "Sr": "8 F (4 at 2.45 and 4 at 2.65 Å) [SrF₈ cube]", "Np": "8 F (4 at 2.21 and 4 at 2.36 Å) [NpF₈ cube]", "F1": "2 Sr at 2.45 Å and 2 K at 2.58 Å", "F2": "2 Np at 2.36 Å (116° apart) and 2 K at 2.80 Å", "F3": "1 Np at 2.21 Å, 1 Sr at 2.65 Å and 2 K at 2.69 Å"}, "shortest_distances_of_other_pairs_Å": {"K–K": 3.93}, "lowest_mixture_of_other_formulas": [{"formula": "K2NpF6", "space_group": "Immm", "share_of_atoms": 0.75, "formation_energy_eV_per_atom": -3.66, "structure_is_by_analogy": true}, {"formula": "SrF2", "space_group": "Fm-3m", "share_of_atoms": 0.25, "formation_energy_eV_per_atom": -4.24, "structure_is_from": "the Materials Project"}], "energy_above_that_mixture_meV_per_atom": 32}, "notes_on_the_results": {"notes": ["Through its 8 F, Sr shares edges with 2 Sr and 2 Np. Through its 8 F, Np shares edges with 2 Sr and 2 Np. That count leaves out K.", "The magnetic order is undecided, since the lowest states are too close to rank with confidence.", "The band gap is direct, at the zone-boundary point k = (0.5, 0.5, 0). Both edges of the gap belong to the majority spin. The valence bands are as high at the zone-boundary point k = (0.5, 0, 0), to within 0.01 eV. r²SCAN puts the filled 5f levels of neptunium too high and the empty ones too low, so the real gap may be much wider than r²SCAN's, as it was by 1.5 to 2 eV in our tests of three dioxides. Here k is in the reciprocal axes of the conventional cell."]}, "run_times": {"relaxation_and_ground_state": ["The learned potential PET-OMat, first guess at the structure, which DFT may not use (12 atoms): 6 s on 4 vCPUs (AMD EPYC).", "r²SCAN single point, 14 runs: from 14 s (12 atoms, 54 k-points, light settings) to 77 s (12 atoms, 200 k-points, spin-polarised) on 4 vCPUs (Intel Xeon), summing to 8.4 min.", "r²SCAN single point, 3 runs (spin-polarised): from 24 s (48 atoms, 12 k-points, light settings) to 36 s (24 atoms, 112 k-points) on 16 vCPUs (Intel Xeon), summing to 96 s.", "r²SCAN relaxation (12 atoms, 54 k-points, spin-polarised, 6 steps): 27 s on 16 vCPUs (Intel Xeon).", "r²SCAN single point with band energies, 2 runs (12 atoms, 224 k-points, spin-polarised): 18 s (bands at 40 k-points) and 41 s (bands at 81 k-points) on 16 vCPUs (Intel Xeon).", "r²SCAN single point with band energies (12 atoms, 36 k-points, bands at 18 k-points, spin-polarised): 46 s on 4 vCPUs (Intel Xeon).", "r²SCAN+SOC single point with band energies (12 atoms, 36 k-points, bands at 18 k-points): 36 s on 16 vCPUs (Intel Xeon).", "Together these used 95 vCPU-minutes."]}}